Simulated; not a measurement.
{"formula": "Cr", "space_group": "Im-3m", "property": "relaxed structure and ground state", "method": {"name": "r²SCAN", "program": "dft", "in_general": "The crystal is relaxed with density functional theory in a plane-wave PAW code, using r²SCAN, a meta-GGA functional, with spin. DFT starts from a learned potential's guess (PET-MAD or PET-OMat) where that lies near the starting structure, and from the starting structure too where the guess goes far. A few collinear magnetic orders are tried wherever a moment survives, and the relaxation keeps the starting symmetry unless such an order lowers it. All this is at 0 K, for perfectly ordered crystals, without zero-point energy, spin–orbit coupling, a Hubbard U or long-range dispersion forces.", "caveats": ["In our tests r²SCAN made most magnetic metals' net moments too large, a few by over half. A weak moment can be several times too large, and even a large one may not be real."]}, "notes": ["In our tests r²SCAN made most magnetic metals' net moments too large, a few by over half. A weak moment can be several times too large, and even a large one may not be real."], "structure": {"cell": {"a": 2.961}, "sites": [["Cr", "2a", 0, 0, 0]], "relaxed_in": "r²SCAN", "starting_structure": "a measured one from the Crystallography Open Database", "before_relaxation": {"space_group": "Im-3m", "cell": {"a": 2.884}, "sites": [["Cr", "2a", 0, 0, 0]]}}, "values": {"volume_Å3_per_atom": 12.99, "density_g_per_cm3": 6.65, "formation_energy_eV_per_atom": 0.0, "cohesive_energy_eV_per_atom": 3.49, "band_gap_eV": 0.0, "magnetic_order": "antiferromagnetic", "net_spin_moment_μB_per_formula_unit": 0.0, "largest_atomic_spin_moment_μB": 2.51}, "measured": ["Measured at an unlisted temperature: a = 2.884 Å (National Bureau of Standards (U.S.), Circular 539, 5, 1955; COD 5000220). The relaxed volume is 8.2% larger."], "notes_on_the_results": {"notes": ["Relaxed Cr: space group Im-3m, 1 atom in the primitive cell, 12.99 Å³ per atom, 6.65 g/cm³", "Neighbours: Cr has 14 Cr (8 at 2.56 and 6 at 2.96 Å).", "Formation energy: 0.000 eV per atom, from antiferromagnetic bcc Cr (space group Im-3m).", "Magnetism: antiferromagnetic, with no net moment. Spins are opposed in all of the Cr–Cr pairs at 2.56 Å and in none at 2.96 Å. The spins form alternating (100) layers, 1.5 Å apart. The moments within atomic spheres, whose radii are about 0.4 of each atom's shortest bond and so grow with it, are Cr ±2.51 μB.", "This is the lowest state found from 13 collinear starts. On one structure close to the final one, rougher runs with fewer k-points give the states these energies in meV per Cr, by the share of Cr–Cr pairs that are opposed: this order (all at 2.56 Å), −425; no moments, 0. With each relaxed and with the full k-points, this state lies 260 meV per Cr below the state without moments.", "Band gap (r²SCAN): none, as the valence and conduction bands overlap, by at least 0.48 eV. The density of states at the Fermi level, averaged over about 0.1 eV, is 0.10 per eV per atom."]}, "run_times": {"this_calculation": ["r²SCAN single point, 17 runs: from 1 s (1 atom, 17×17×17 k-mesh, light settings) to 43 s (2 atoms, 2,916 k-points, spin-polarised, light settings) on 4 vCPUs, summing to 3.1 min.", "r²SCAN relaxation, 5 runs: from 5 s (1 atom, 20×20×20 k-mesh, 4 steps) to 32 s (2 atoms, 8,788 k-points, spin-polarised, 5 steps) on 4 vCPUs, summing to 76 s.", "r²SCAN single point with band energies, 3 runs (2 atoms, 8,788 k-points, spin-polarised): from 8 s (bands at 6 k-points) to 16 s (bands at 288 k-points) on 4 vCPUs (AMD EPYC), summing to 39 s.", "Together these used 20 vCPU-minutes."]}}